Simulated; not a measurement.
{"title": "Sb(CH₃)₃(g) → Sb(CH₃)₂* + CH₃*, at two bonded surface atoms (bare Ga and bare As) on GaAs(111)A-2×2", "sort": "dissociative adsorption", "process": "epitaxy on GaAs from the vapour, or its doping, pretreatment or contamination", "equation": "Sb(CH₃)₃(g) → Sb(CH₃)₂* + CH₃*", "surface": "GaAs(111)A-2×2: one Ga vacancy in each 2×2 unit. It is clean. The site is two bonded surface atoms (Ga and As), which are bare. In the equation, * marks a group on the surface.", "molecules": ["trimethylantimony"], "series": [{"series": "dissociative adsorption, as the face changes (reaction: Sb(CH₃)₃(g) → Sb(CH₃)₂* + CH₃*; crystal: GaAs; cover of the other sites: none)", "what_changes": "the face", "here": "(111)A-2×2, at two bonded surface atoms (bare Ga and bare As)"}, {"series": "dissociative adsorption, as the reaction changes (crystal: GaAs; face: (111)A-2×2; cover of the other sites: none; at two bonded surface atoms (bare Ga and bare As))", "what_changes": "the reaction", "here": "Sb(CH₃)₃(g) → Sb(CH₃)₂* + CH₃*"}, {"series": "dissociative adsorption, as the crystal changes (reaction: Sb(CH₃)₃(g) → Sb(CH₃)₂* + CH₃*; face: (111)A-2×2; cover of the other sites: none; site: two bonded surface atoms)", "what_changes": "the crystal", "here": "GaAs, at two bonded surface atoms (bare Ga and bare As)"}], "method": {"slab": "The slab has 8 atomic layers, and was built at the bulk's r²SCAN+rVV10 lattice constants. Its lowest two layers are held, as is the underside's ending of H on three dangling bonds in four. The top's reconstruction and cover were chosen, and weren't tested against others. For this record DFT relaxed all but the 33 held atoms of the slab's 102 (Ga₄₅As₄₈H₉), in a periodic cell of 13.83 by 13.83 Å at 60° (1.66 nm²) that is 30 Å high.", "dft": "Plane-wave PAW DFT in our DFT code, with a cutoff of 510 eV (around which the plane waves fade out), a 2×2 mesh of k-points shifted from Γ by 0.5 and 0.5 of a step, Gaussian smearing of 0.02 eV and a dipole correction. Each gas is one molecule in a box, at the same cutoff. Structures were converged on r²SCAN+rVV10's own forces, to 0.03 eV/Å unless a doubt says otherwise, by our optimiser, in which a learned potential only chooses the next point. Each energy is then a single point with a search for lower electronic states, magnetic ones included. The values in HSE06-D3(BJ), rev-vdW-DF2 and RPBE are such single points on r²SCAN+rVV10's structures, and not those methods' own minima or saddles. RPBE has no dispersion term, so can put a state that dispersion binds, as it does a large adsorbed molecule, far too high.", "search": "Paths were searched with the potential PET-MAD (PET-MAD-S 1.6, learned from r²SCAN without spin), with D3(BJ) added. From 2 choices of reacting atoms it relaxed 103 poses with the bonds half made, tried to climb from 20 of them to saddles, and drove the bonds from 10 other starts, and found 14 paths, repeats included. The choices were of these sorts: Sb(CH₃)₂ goes to the Ga atom and CH₃ to the As atom; Sb(CH₃)₂ goes to the As atom and CH₃ to the Ga atom. 2 of the lowest paths were then tried in DFT. The record gives one that runs downhill from the gas if there is one, and otherwise the lowest, preferring those without side reactions. Each saddle has a negative curvature in DFT, and was followed down on both sides. A lower path, or another reaction altogether, may exist. Any barrier between the gas and the path's start wasn't searched for in DFT.", "zero_point_terms": "They are harmonic, from the vibrations of 19 atoms at and around the reacting bonds, with all the others held. Each is for r²SCAN+rVV10's own states, and needn't suit a method whose value is between others.", "warnings": "The optimiser's points go through the program's interface for dynamics, which can warn of a trajectory's energy whenever the search jumps to an unrelated structure. A real change of electronic state at a given structure shows against its single point, and is then listed as a doubt."}, "known_errors": ["This sort of step missed our check against measurements. Against 3 measured activation energies of hydrides' and HCl's sticking on Si(001) and Ge(001), with zero-point terms added and the lowest of our mechanisms for each, r²SCAN+rVV10 was off by 0.33 eV on average (98% of their mean size), and too low in each. On the same structures the error was 0.26 eV (77%) in HSE06-D3(BJ), 0.21 eV (62%) in rev-vdW-DF2, 0.19 eV (57%) in RPBE. An apparent activation energy of sticking is only a rough measure of the saddle's energy from the gas.", "In 94 random steps of this kind, a second search with two to four times the tries found a path more than 0.1 eV lower, or one with no barrier, in 6, where barriers averaged 1.0 eV. Six slower ones hadn't ended, and neither search can find a mechanism that wasn't among its routes.", "On our structures, mostly of non-metals, VASP's single points repeated 133 of r²SCAN+rVV10's barriers to 0.008 eV on average (1% of their mean size), and 159 reaction energies to 0.012 eV (1%). A finer k-mesh moved such values by under 0.01 eV on average (under 1%), and by 0.17 eV at most.", "Energies are electronic ones, extrapolated to no smearing, with no zero-point, thermal or entropy terms and no spin–orbit coupling. They hold for this slab and coverage, and the slab's size wasn't varied for this case."], "doubts": ["Some of these results are doubtful; see the notes after them."], "reacting_bonds": {"site_and_mechanism": "Sb(CH₃)₂ goes to the Ga atom and CH₃ to the As atom", "bonds_to_form": ["Sb103–Ga4", "C104–As13"], "bonds_to_break": ["Sb103–C104"]}, "outcome": "One saddle was found on the path.", "values": [{"quantity": "barrier", "definition": "The energy of the saddle less that of the path's start.", "eV": null}, {"quantity": "saddle's energy from the gas", "definition": "The energy of the saddle less that of the reactants apart. It's negative where the saddle lies below the gas's level.", "eV": null}, {"quantity": "reverse barrier", "definition": "The energy of the saddle less that of the path's end.", "eV": null}, {"quantity": "adsorption energy", "definition": "The energy of the path's start less that of the reactants apart. It's negative where the gas binds, before it reacts. Only places near the reacting sites were searched.", "eV": {"r²SCAN+rVV10": -0.81, "HSE06-D3(BJ)": -1.07, "rev-vdW-DF2": -0.65, "RPBE": -0.04}, "agreement": "The slab's 3 methods with dispersion agree on the sign, and span 0.42 eV, or 52% of r²SCAN+rVV10's value. RPBE, without dispersion, has the same sign as r²SCAN+rVV10.", "zero_point_term_to_add_eV": {"r²SCAN+rVV10": 0.04}}, {"quantity": "reaction energy", "definition": "The energy of the path's end less that of the reactants apart. It's negative where the step releases energy. The product is the minimum in which this path ends, and may not be the lowest.", "eV": {"r²SCAN+rVV10": -0.24, "HSE06-D3(BJ)": -0.49, "rev-vdW-DF2": -0.05, "RPBE": 0.8}, "agreement": "The slab's 3 methods with dispersion agree on the sign, and span 0.44 eV, or 183% of r²SCAN+rVV10's value. RPBE, without dispersion, has the opposite sign to r²SCAN+rVV10.", "zero_point_term_to_add_eV": {"r²SCAN+rVV10": 0.06}}, {"quantity": "reaction energy to the lowest product found", "definition": "The same equation's energy, to the lowest product of a separate search over sites and conformers, which a learned potential proposed and DFT relaxed. No path to that product was calculated. This case's series take this value. Its route or site, before it relaxed: Sb(CH₃)₂ goes to the As atom and CH₃ to the Ga atom. In it Ga4 is bonded to C104, As17, As13 and As14; As13 is bonded to Ga3, Ga4, Ga25 and Sb103; Sb103 is bonded to C112, C108 and As13; C104 is bonded to H105, H106, H107 and Ga4.", "eV": {"r²SCAN+rVV10": -0.45, "HSE06-D3(BJ)": -0.72, "rev-vdW-DF2": -0.25, "RPBE": 0.67}, "agreement": "The slab's 3 methods with dispersion agree on the sign, and span 0.47 eV, or 104% of r²SCAN+rVV10's value. RPBE, without dispersion, has the opposite sign to r²SCAN+rVV10."}], "notes": ["No rate is given, since the barrier or the vibrations that were calculated don't support one."], "states": {"about": "All of these are r²SCAN+rVV10's, unless a key names another method. An atom's number is its place in the cell, and a bonded neighbour is any atom within about 1.3 times the sum of the covalent radii, which at a saddle can be a mere contact. Energies count from the surface before the step, with any arriving gas far away. An imaginary wavenumber is from DFT's curvature along a direction that the optimiser's model gave, so its size is a lower limit. Atoms' moments are Hirshfeld's. A slab's gap and edges are those of the whole thin slab at its k-points, surface states and underside included, so they aren't the material's own. Those points omit Γ, so they can overstate even the slab's gap, and serve only to compare states. Where a molecule has no bound empty level, its LUMO is a state of its box. The dipole is the whole cell's, and is positive where its positive end is on top.", "in_order": [{"state": "the surface before the step", "is": "a minimum", "bonded_neighbours_Å": {"Ga4": "As13 2.40, As17 2.40, As14 2.49", "As13": "Ga4 2.40, Ga3 2.40, Ga25 2.50"}, "bader_charges_e": {"Ga4": 0.63, "As13": -0.56}, "gap_eV": {"r²SCAN+rVV10": 1.33, "HSE06-D3(BJ)": 1.68}, "band_edges_from_the_vacuum_eV": {"r²SCAN+rVV10": {"highest_filled": -4.57, "lowest_empty": -3.23}, "HSE06-D3(BJ)": {"highest_filled": -4.68, "lowest_empty": -2.99}}, "dipole_e_Å": 0.04}, {"state": "the arriving gas", "is": "a molecule of SbC₃H₉", "lengths_Å": {"Sb103–C104": 2.16}, "bonded_neighbours_Å": {"Sb103": "C112 2.16, C108 2.16, C104 2.16", "C104": "H107 1.09, H105 1.09, H106 1.09, Sb103 2.16"}, "bader_charges_e": {"Sb103": 1.08, "C104": -0.37}, "homo_lumo_gap_eV": {"r²SCAN+rVV10": 5.38, "HSE06-D3(BJ)": 5.57}}, {"state": "the path's start", "is": "a minimum", "energy_eV": -0.81, "lengths_Å": {"Sb103–Ga4": 2.76, "C104–As13": 4.57, "Sb103–C104": 2.14}, "bonded_neighbours_Å": {"Ga4": "As13 2.43, As17 2.43, As14 2.53, Sb103 2.76", "As13": "Ga3 2.39, Ga4 2.43, Ga25 2.48", "Sb103": "C108 2.14, C104 2.14, C112 2.15, Ga4 2.76", "C104": "H106 1.09, H107 1.09, H105 1.09, Sb103 2.14"}, "bader_charges_e": {"Ga4": 0.61, "As13": -0.59, "Sb103": 1.14, "C104": -0.38, "sum over the atoms from the gas": 0.21}, "gap_eV": {"r²SCAN+rVV10": 1.34, "HSE06-D3(BJ)": 1.69}, "dipole_e_Å": 0.7}, {"state": "the saddle", "is": "a saddle", "energy_eV": 1.72, "lengths_Å": {"Sb103–Ga4": 2.62, "C104–As13": 2.81, "Sb103–C104": 3.09}, "angles_deg": {"C104–Sb103–Ga4": 92, "Sb103–C104–As13": 74}, "imaginary_wavenumber_per_cm": 308, "bonded_neighbours_Å": {"Ga4": "As17 2.43, As13 2.44, As14 2.49, Sb103 2.62", "As13": "Ga3 2.39, Ga4 2.44, Ga25 2.50", "Sb103": "C112 2.16, C108 2.18, Ga4 2.62", "C104": "H107 1.08, H106 1.08, H105 1.08"}, "bader_charges_e": {"Ga4": 0.56, "As13": -0.54, "Sb103": 0.68, "C104": -0.14, "sum over the atoms from the gas": -0.01}, "moments_muB": {"cell": 0.0, "C104": -0.36, "Sb103": 0.15}, "gap_eV": {"r²SCAN+rVV10": 0.35, "HSE06-D3(BJ)": 0.62}, "dipole_e_Å": 0.23}, {"state": "the path's end", "is": "a minimum", "energy_eV": -0.24, "lengths_Å": {"Sb103–Ga4": 2.64, "C104–As13": 1.98, "Sb103–C104": 3.87}, "bonded_neighbours_Å": {"Ga4": "As17 2.44, As13 2.48, As14 2.51, Sb103 2.64", "As13": "C104 1.98, Ga3 2.40, Ga4 2.48, Ga25 2.53", "Sb103": "C108 2.18, C112 2.18, Ga4 2.64", "C104": "H105 1.09, H106 1.09, H107 1.09, As13 1.98"}, "bader_charges_e": {"Ga4": 0.56, "As13": -0.25, "Sb103": 0.6, "C104": -0.28, "sum over the atoms from the gas": -0.3}, "gap_eV": {"r²SCAN+rVV10": 1.32, "HSE06-D3(BJ)": 1.69}, "dipole_e_Å": -0.01}]}, "structures": {"about": "Positions in Å of the reacting groups and the atoms that hold them, with the vacuum along +z. The slab is periodic in its plane, so two bonded atoms may be printed a cell apart. The minima and saddles are r²SCAN+rVV10's.", "the path's start": "Ga3 12.58 2.15 17.43; Ga4 9.39 3.99 17.67; As13 10.23 1.74 17.40; As14 6.89 4.00 17.26; As17 10.23 6.25 17.40; Ga25 10.37 1.98 14.94; Sb103 8.84 4.01 20.38; C104 7.57 2.42 21.06; H105 6.60 2.53 20.59; H106 8.00 1.46 20.75; H107 7.47 2.46 22.14; C108 7.67 5.68 21.03; H109 8.13 6.60 20.66; H110 6.67 5.59 20.61; H111 7.62 5.70 22.12; C112 10.33 3.97 21.93; H113 10.90 3.05 21.85; H114 10.99 4.83 21.81; H115 9.84 4.02 22.90", "the saddle": "Ga3 12.64 2.20 17.44; Ga4 9.32 4.07 17.89; As13 10.27 1.89 17.38; As14 6.90 4.02 17.28; As17 10.24 6.28 17.42; Ga25 10.35 1.95 14.88; Sb103 9.43 3.49 20.44; C104 10.24 0.57 19.86; H105 9.29 0.17 19.55; H106 11.11 0.18 19.35; H107 10.37 0.78 20.91; C108 8.59 5.05 21.71; H109 8.99 6.00 21.38; H110 7.51 5.04 21.62; H111 8.87 4.87 22.75; C112 11.48 4.08 20.80; H113 12.16 3.45 20.21; H114 11.61 5.12 20.51; H115 11.71 3.96 21.85", "the path's end": "Ga3 12.85 2.27 17.45; Ga4 9.28 4.28 18.17; As13 10.45 2.22 17.43; As14 6.93 4.06 17.30; As17 10.25 6.37 17.37; Ga25 10.32 1.89 14.93; Sb103 9.15 4.28 20.81; C104 10.26 1.04 19.01; H105 9.28 0.57 19.02; H106 11.04 0.29 19.02; H107 10.37 1.71 19.86; C108 8.36 6.31 20.88; H109 8.89 6.95 20.18; H110 7.30 6.29 20.62; H111 8.47 6.69 21.89; C112 11.24 4.92 20.94; H113 11.89 4.15 20.53; H114 11.36 5.84 20.37; H115 11.50 5.09 21.98"}, "notes_on_the_results": {"doubts": ["The single point of the saddle has a force of 0.29 eV/Å, where the run that made its structure had 0.02. That run had no spin, and the single point has moments."]}, "run_times": ["relaxations with the learned potential PET-MAD and D3(BJ) (102 atoms): 23 s on 8 vCPUs (AMD EPYC).", "search for the step's paths with the learned potential PET-MAD and D3(BJ) (115 atoms): 3,085 s on 16 vCPUs (AMD EPYC).", "r²SCAN+rVV10 relaxation in our DFT code, with the learned potential PET-MAD choosing the steps, 5 runs (102 to 115 atoms): 136 to 492 s each on 16 vCPUs (AMD EPYC, Intel Xeon).", "r²SCAN+rVV10 single point in our DFT code, with a search for lower electronic states, 8 runs (102 to 115 atoms): 306 to 2,944 s each on 16 vCPUs (AMD EPYC, AMD EPYC 9755, Intel Xeon).", "r²SCAN+rVV10 relaxation of a molecule in our DFT code, with the learned potential PET-MAD choosing the steps (13 atoms): 42 s on 8 vCPUs (AMD EPYC).", "r²SCAN+rVV10 single point of a molecule in our DFT code, with a search for lower electronic states (13 atoms): 45 s on 8 vCPUs (AMD EPYC).", "r²SCAN+rVV10 search for saddles and their ends in our DFT code, with the learned potential PET-MAD choosing the steps (115 atoms): 1,661 s on 16 vCPUs (AMD EPYC).", "r²SCAN+rVV10 search for saddles and their ends in our DFT code, with the learned potential PET-MAD choosing the steps (115 atoms): 33,795 s on 32 vCPUs (AMD EPYC).", "search for the lowest product with the learned potential PET-MAD and D3(BJ) (115 atoms): 329 s on 16 vCPUs (Intel Xeon).", "rev-vdW-DF2 single point in our DFT code, with a search for lower electronic states, 2 runs (102 to 115 atoms): 244 to 386 s each on 16 vCPUs (AMD EPYC, Intel Xeon).", "RPBE single point in our DFT code, with a search for lower electronic states, 2 runs (102 to 115 atoms): 165 to 469 s each on 16 vCPUs (AMD EPYC, AMD EPYC 9755).", "HSE06-D3(BJ) single point in our DFT code, with a search for lower electronic states (115 atoms): 41 s on one H100.", "ωB97M-V single point in our DFT code, with a search for lower electronic states (115 atoms): 127 s on one H100.", "rev-vdW-DF2 single point of a molecule in our DFT code, with a search for lower electronic states (13 atoms): 38 s on 8 vCPUs (Intel Xeon).", "RPBE single point of a molecule in our DFT code, with a search for lower electronic states (13 atoms): 15 s on 8 vCPUs (Intel Xeon).", "HSE06-D3(BJ) single point of a molecule in our DFT code, with a search for lower electronic states (13 atoms): 32 s on 8 vCPUs (Intel Xeon).", "HSE06-D3(BJ) single point in our DFT code, with a search for lower electronic states (102 atoms): 1,688 s on 32 vCPUs (AMD EPYC 9755).", "rev-vdW-DF2 single points on 3 structures in our DFT code, with a search for lower electronic states (115 atoms): 399 s on 32 vCPUs (AMD EPYC).", "RPBE single points on 3 structures in our DFT code, with a search for lower electronic states (115 atoms): 459 s on 32 vCPUs (AMD EPYC).", "HSE06-D3(BJ) single points on 3 structures in our DFT code, with a search for lower electronic states (115 atoms): 163 s on one H100.", "r²SCAN+rVV10 force constants by finite differences in our DFT code, 4 runs (102 to 115 atoms): 2,352 to 11,804 s each on 16 vCPUs (AMD EPYC 9755, Intel Xeon).", "r²SCAN+rVV10 force constants by finite differences in our DFT code (13 atoms): 447 s on 8 vCPUs (AMD EPYC 9755)."]}